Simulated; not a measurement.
{"subject": "Diffusion of one Rh adatom on Rh(111) with Zn in a quarter of its top layer", "series": ["Rh adatoms on Rh(111), with a solute in a quarter of its top layer, in which the solute changes"], "substrate": "The cell has Rh₆₀Zn₄ and one adatom, in 10.69 × 10.69 Å at 60°, and is 22.1 Å high. It was cut from the fcc crystal (a = 3.780 Å in PBEsol), with close-packed rows along x, and its lowest 32 atoms are held. The added element's arrangement is a chosen model, p(2×2), and wasn't compared with others, such as mixed, clustered or misfitted ones. The clean slab was relaxed in each semilocal method, also from one random shake, which found nothing lower by over 0.02 eV. No other reconstruction was tried, whatever the real face does.", "method": {"PBEsol": "Plane-wave PAW in the DFT code, with a cutoff of 420 eV (the middle of a smooth one), 3 × 3 k-points centred on Γ, Gaussian smearing of 0.15 eV extrapolated to zero, and a dipole correction. Sites and saddles were run without spin, unless a test of each found a lower magnetic state. Each site and saddle is converged to 0.03 eV/Å on DFT's own forces, and each saddle's DFT curvature along its path is negative or nearly zero, unless a doubt says otherwise. Forces had an SCF tolerance of 1e-6 eV an atom, which is looser than the default. Each energy had the default, and the program's search for lower electronic states. In a magnetic slab that search keeps the order of the slab's moments.", "r²SCAN+rVV10": "Converged in the same way at its own lattice constant (+0.2%), with a cutoff of 450 eV. Its points began at PBEsol's, and it had no search of its own for other sites or paths.", "RPBE": "Converged in the same way at its own lattice constant (+1.9%), with a cutoff of 420 eV. Its points began at PBEsol's, and it had no search of its own for other sites or paths.", "search": "The learned potential PET-MAD-S v1.6.0, corrected to this case's 14 PBEsol points, proposed the structures. From 9 unlike places it found 4 sites and traced 5 paths between sites, and 5 exchanges with one surface atom, of which DFT followed the lowest if it came within about 0.6 eV of the hops. Every energy here is DFT's, but which sites a saddle joins, and the stability of each point in other directions, rest on that corrected potential. An exchange that DFT didn't follow can still end far below the adatom's lowest site.", "left_out": "The energies have no zero-point or thermal part, and no spin–orbit coupling. The cell is neutral, and the surface has no defects but those named."}, "known_errors": ["No measurement on a strained, capped, alloyed or partly covered metal was compared. Against 87 measured barriers on flat faces, mostly of metals, r²SCAN+rVV10's median error is 26% (0.08 eV), more often too high than too low, which misses our mark of 20%. Between cases that share an adatom or a substrate and differ by over 0.1 eV, it has the right order in 169 of 186 pairs, with a mean error of 47% of the mean difference. The measurements have errors too, and those of different laboratories sometimes differ severalfold. On the 67 that all three have, the median errors are 25% in r²SCAN+rVV10, 26% in PBEsol and 19% in RPBE.", "Against 26 measured adsorption energies of metal atoms, nearly all on metals, r²SCAN+rVV10's median error is 26% (0.53 eV; always guessing the measured median gives 15%), and it binds too strongly in 21. That misses our mark of 10%.", "A harder search from other starts, begun on another potential, was made for 24 random cases of this sort. It changed none of 31 barriers by over 0.03 eV, and 2 more had a value in only one of the searches. Rearranged structures are only met by chance, and it met one over 0.1 eV below the usual search's lowest in 1 of those cases. In one its lowest site was 1.6 eV (20%) higher.", "In 15 random cases on flat metals, two more layers with a finer k-mesh and more vacuum changed barriers by a mean of 0.01 eV (2% of their mean size) and at most 0.03 eV, and adsorption energies by a mean of 0.04 eV (1% or less of their mean size) and at most 0.14 eV. In 1 case the larger cell gave no barrier. In one more the two cells' lowest sites were unlike structures, 2.8 eV apart.", "In 11 random cases on flat metals, a wider cell changed barriers by a mean of 0.01 eV (3% of their mean size) and at most 0.07 eV, and adsorption energies by a mean of 0.04 eV (1% of their mean size) and at most 0.11 eV. In one more the two cells' lowest sites were unlike structures, 1.1 eV apart."], "meanings": "An adsorption energy is from the clean slab and the free atom, and is negative where the atom binds. A barrier for hopping is the highest saddle on the lowest route that was found from the adatom's lowest site to a copy of it, less that site's energy. A structure counts as rearranged, and not as a site, if an atom of the slab has left its place, or if the adatom lies over 2 Å below where it would touch the slab from above (by covalent radii).", "doubts": ["Some of these results are doubtful; see the notes after them."], "energies_eV": {"barrier for hopping, in the easiest direction": {"PBEsol": 0.395, "r²SCAN+rVV10": 0.338, "RPBE": 0.381}, "adsorption energy": {"PBEsol": -5.104, "r²SCAN+rVV10": -4.334, "RPBE": -3.804}}, "agreement_between_methods": ["The barrier for hopping spans 0.057 eV among these 3 methods, or 15% of their mean size.", "The adsorption energy spans 1.300 eV among these 3 methods, or 29% of their mean size.", "They agree on the sign of each energy that more than one of them gives."], "rates_per_second": {"about": "At 25, 100, 250 and 400 °C, for crossing one copy of that saddle from the site that its barrier counts from, by transition-state theory with no tunnelling or recrossing. Every method takes PBEsol's prefactors, which treat the adatom alone, on a held slab, as a quantum harmonic oscillator. The prefactors haven't been checked against measurements, and an error of 0.1 eV in a barrier changes a rate 49-fold at 25 °C and 5.6-fold at 400 °C.", "hopping, in the easiest direction": {"prefactor": "2.1e12, 2.1e12, 2.1e12, 2.1e12 (from vibrations of 2.8, 2.8 and 6.0 THz at the site, and 3.8 and 5.8 THz across the saddle)", "PBEsol": "4.4e5, 9.7e6, 3.3e8, 2.3e9", "r²SCAN+rVV10": "4.0e6, 5.7e7, 1.2e9, 6.2e9", "RPBE": "7.6e5, 1.5e7, 4.5e8, 2.9e9", "fastest_over_slowest": "9.2, 5.9, 3.5, 2.7"}}, "routes_in_PBEsol": {"barrier for hopping, in the easiest direction": "Routes of this height span the whole plane. On the corrected potential one of them has 4 moves, of 1.3, 1.6, 1.6 and 1.3 Å, and advances by (2.7, -4.6) Å."}, "sites_and_saddles_in_PBEsol": {"lowest site": {"place": "an fcc hollow (above no atom of the second layer)", "nearest_neighbours_A": "3 Rh at 2.45", "height_over_the_clean_slab's_outermost_atom_A": 1.8, "most_displaced_atom_of_the_slab": "Rh, by 0.06 Å", "adatom's_Bader_charge_e": -0.03, "adatom's_Hirshfeld_moment_muB": 0.0, "change_in_the_work_function_eV": -0.4, "atoms_around_the_adatom_A": "Rh 0.00 0.00 0.00; Rh 1.36 -0.79 -1.88; Rh -1.36 -0.79 -1.88; Rh 0.00 1.58 -1.88; Zn 0.00 -3.09 -1.79; Zn -2.67 1.54 -1.79; Zn 2.67 1.54 -1.79"}, "saddle of the hop": {"energy_over_the_lowest_site_eV": 0.395, "place": "0.2 Å from a bridge", "nearest_neighbours_A": "1 Rh at 2.36, 1 Zn at 2.38, 1 Rh at 2.65", "height_over_the_clean_slab's_outermost_atom_A": 1.68, "most_displaced_atom_of_the_slab": "Zn, by 0.25 Å", "adatom's_Bader_charge_e": -0.09, "adatom's_Hirshfeld_moment_muB": 0.0, "change_in_the_work_function_eV": -0.33, "adatom's_rough_share_of_the_motion_along_the_path": 0.88, "atoms_around_the_adatom_A": "Rh 0.00 0.00 0.00; Rh -1.46 -0.18 -1.84; Zn 1.57 -0.25 -1.78; Rh 0.01 2.00 -1.74; Rh 0.03 -2.42 -1.75; Rh 2.70 2.12 -1.81; Rh -2.70 2.12 -1.82; Rh 0.00 -0.99 -3.96; Rh -2.69 -2.55 -1.82; Rh 2.73 -2.59 -1.81"}, "other site 1": {"energy_over_the_lowest_site_eV": 0.218, "place": "0.2 Å from an hcp hollow (above an atom of the second layer)", "nearest_neighbours_A": "2 Rh at 2.40, 1 Zn at 2.49", "height_over_the_clean_slab's_outermost_atom_A": 1.7, "most_displaced_atom_of_the_slab": "Rh, by 0.11 Å", "adatom's_Bader_charge_e": -0.09, "adatom's_Hirshfeld_moment_muB": 0.0, "change_in_the_work_function_eV": -0.37, "atoms_around_the_adatom_A": "Rh 0.00 0.00 0.00; Rh -1.24 0.93 -1.83; Rh 0.19 -1.54 -1.83; Zn 1.59 0.92 -1.68; Rh -2.50 -1.44 -1.82; Rh 0.18 3.20 -1.82; Rh 2.87 -1.44 -1.82; Rh 0.19 0.11 -3.98"}}, "clean_surface": {"work_function_eV": {"PBEsol": 5.11, "r²SCAN+rVV10": 5.07, "RPBE": 4.78}, "top_layer's_d_band_centre_from_the_Fermi_level_eV": {"PBEsol": {"Rh": -1.71, "Zn": -6.33}}, "largest_Hirshfeld_moment_of_an_atom_muB": {"PBEsol": 0.0, "r²SCAN+rVV10": 0.43, "RPBE": 0.0}}, "free_atom": {"moment_muB": {"PBEsol": 3.0, "r²SCAN+rVV10": 3.0, "RPBE": 3.0}}, "notes_on_the_results": {"doubts": ["The clean slab is magnetic in r²SCAN+rVV10 (up to 0.43 μB on an atom), but not in PBEsol and RPBE. That magnetism may be an error of the functional, which its values then carry."]}, "run_times": ["r²SCAN+rVV10 relaxation of a bulk metal in the DFT code (1 atoms): 9 s on 8 vCPUs (AMD EPYC).", "r²SCAN+rVV10 relaxation of a clean slab (64 atoms): 1,923 s on 16 vCPUs (Intel Xeon).", "PBEsol relaxation of a bulk metal in the DFT code (1 atoms): 8 s on 8 vCPUs (AMD EPYC).", "PBEsol relaxation of a clean slab, 2 runs (64 atoms): 138 to 561 s each on 16 vCPUs (AMD EPYC, Intel Xeon).", "search for sites and paths on the learned potential PET-MAD-S v1.6.0 (65 atoms): 293 s on 8 vCPUs (AMD EPYC).", "PBEsol single points that steer the search in the DFT code, 4 runs (65 atoms): 33 to 174 s each on 16 vCPUs (AMD EPYC, Intel Xeon).", "search for sites and paths on the learned potential PET-MAD-S v1.6.0, corrected to the DFT points so far, 3 runs (65 atoms): 269 to 433 s each on 8 vCPUs (AMD EPYC).", "PBEsol points that settle a minimum, and its search for lower states, in the DFT code, 2 runs (65 atoms): 196 to 324 s each on 16 vCPUs (AMD EPYC).", "PBEsol points that settle a saddle, and its search for lower states, in the DFT code (65 atoms): 213 s on 16 vCPUs (AMD EPYC).", "PBEsol single point of a clean slab, with the search for lower states, in the DFT code (64 atoms): 298 s on 16 vCPUs (Intel Xeon).", "PBEsol states of a free atom in the DFT code (1 atoms): 15 s on 8 vCPUs (AMD EPYC).", "PBEsol single points for the adatom's vibrations in the DFT code, 2 runs (65 atoms): 104 to 116 s each on 16 vCPUs (AMD EPYC).", "r²SCAN+rVV10 single point of a clean slab, with the search for lower states, in the DFT code (64 atoms): 638 s on 16 vCPUs (AMD EPYC).", "r²SCAN+rVV10 states of a free atom in the DFT code (1 atoms): 35 s on 8 vCPUs (AMD EPYC).", "r²SCAN+rVV10 points that settle a minimum, and its search for lower states, in the DFT code, 2 runs (65 atoms): 962 to 1,381 s each on 16 vCPUs (AMD EPYC, Intel Xeon).", "r²SCAN+rVV10 points that settle a saddle, and its search for lower states, in the DFT code (65 atoms): 619 s on 16 vCPUs (AMD EPYC).", "RPBE relaxation of a bulk metal in the DFT code (1 atoms): 8 s on 8 vCPUs (AMD EPYC).", "RPBE relaxation of a clean slab, 2 runs (64 atoms): 46 to 214 s each on 16 vCPUs (AMD EPYC).", "RPBE single point of a clean slab, with the search for lower states, in the DFT code (64 atoms): 205 s on 16 vCPUs (AMD EPYC).", "RPBE states of a free atom in the DFT code (1 atoms): 13 s on 8 vCPUs (AMD EPYC).", "RPBE points that settle a minimum, and its search for lower states, in the DFT code, 2 runs (65 atoms): 277 to 457 s each on 16 vCPUs (Intel Xeon).", "RPBE points that settle a saddle, and its search for lower states, in the DFT code (65 atoms): 430 s on 16 vCPUs (Intel Xeon)."]}